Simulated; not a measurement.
{"material": "amorphous SiO₂/largely crystalline HfO₂ with an oxide layer of 50% Nb and 50% Sn", "family": "dipole layers between amorphous silica and largely crystalline hafnia", "design": {"dopant": "Sn", "codopant": "Nb", "share": 50}, "added_cations_1e14_per_cm2": {"Nb": 3.63, "Sn": 3.63}, "method": "Learned potentials made this structure. NEP89 quenched the two films, and PET-MAD relaxed them, and then, with every mass set to 25 u, melted the middle of the stack at 5000 K, held it at 3200 K for 4.5 ps, cooled it to 1400 K in 9 ps and then to 100 K, and relaxed it. r²SCAN at 500 eV (PAW, Γ point, dipole correction) then relaxed it for up to 12 steps, towards 0.12 eV/Å. Atoms tagged 0 stayed where the potentials put them, and those tagged 2 moved as one body. The undoped stacks' and crystalline oxides' values were calculated beforehand in the DFT code, with the same PAW files. A threshold shift is the vacuum step of a blank, which is the same stack with a layer of HfO₂, less this stack's.", "check_against_measurements": "This method missed its check: for six elements, differences between mean shifts were 0.32 V off, where 0.25 was allowed and predicting no change gives 0.44. That supports a large change's direction, and not its size. The other quantities are unchecked. No measured shift was compared for Nb. No measured shift was compared for Sn.", "limits": "There is no silicon channel, gate metal or fixed charge, and the layer was put at the interface by hand. The potentials have no explicit long-range electrostatics. PET-MAD's energies favour large dipoles more than r²SCAN's do, so it probably exaggerates differences between layers. The slab's free faces can set its gap. The melt's height is fixed by an assumed volume for each oxide, which the added thickness mostly repeats.", "note": "This is one small glass. Its step scatters from glass to glass by 0.6 to 1.2 V, depending on the layer, so only the mean of many is a prediction. A state's shares are as the DFT code divides it among the atoms, and another division would give other shares.", "zero_of_the_shifts": "The blank only adds HfO₂ to HfO₂, which should shift nothing, yet its vacuum step lies 0.26 ± 0.05 V from that of the stack with no layer, for an unknown cause. So the zero of these shifts is unsure by about that much, and those from the blank were mostly more negative than the measured ones. This layer's mean shift is negative from the blank and positive from the stack with no layer, so the calculation doesn't show which way it moves a threshold.", "threshold_shift_of_all_cells_V": {"mean": -0.095, "standard_error": 0.073, "cells": 119, "mean_from_the_stack_with_no_layer": 0.182}, "r2SCAN": {"vacuum_step_hafnia_less_silica_eV": -1.56, "slab_gap_eV": 3.356, "highest_filled_state_shares": {"O": 0.96, "Si": 0.0, "Hf": 0.04, "Sn": 0.0, "Nb": 0.0}, "lowest_empty_state_shares": {"O": 0.33, "Si": 0.0, "Hf": 0.04, "Sn": 0.0, "Nb": 0.62}, "threshold_shift_V": 0.171, "largest_force_left_eV_per_angstrom": 0.056, "dopants": {"Nb": {"effective_coordination_number": 5.41, "oxygen_bond_angstrom": 1.969, "share_of_its_oxygens_on_Si": 0.05, "share_of_its_oxygens_on_Hf": 0.85}, "Sn": {"effective_coordination_number": 4.83, "oxygen_bond_angstrom": 2.01, "share_of_its_oxygens_on_Si": 0.45, "share_of_its_oxygens_on_Hf": 0.5}}, "Si_O_Si_bridges": 42, "oxygens_on_one_Si": 12, "O_O_bonds": 0}, "structure_from_the_learned_potentials": {"cell_angstrom": [10.5, 10.5, 30.0], "elements": "O O O Si O O Si Si O O O O O O Si O O Si Si O O O Si O O Si Si Si Si O O O Si Si O O O O O O O O O Si O Si O O O O O O Si Si Si O Si O Si O Si O O Si O Si Si O O O O O O O Hf O O O Hf O O O Hf O O O O Hf Hf Hf O Hf Hf Hf O Hf Hf O Hf O Hf Hf O O O Hf Hf O O O O O Hf O O O Hf O O O Hf Hf O Hf O Hf Hf O O O O O O O O O Hf O O O O O O O O O Sn O Nb Sn Sn O O Sn O O Nb O O Nb O O O O O O O Nb O O", "tags": "00101011101100111000011000001111010101111000110011001100011111110000110021212221121112122211212111211121221221111212221222212111111222112222121211111111111111111111111111", "positions_angstrom": [[1.993, 1.491, 9.067], [4.124, 2.274, 7.67], [0.608, 10.329, 11.634], [9.264, 4.665, 6.146], [8.947, 9.278, 10.511], [5.684, 2.677, 5.639], [4.444, 9.554, 9.647], [7.459, 3.768, 13.41], [7.804, 1.068, 10.263], [8.797, 4.752, 7.701], [6.106, 9.288, 14.716], [0.731, 5.913, 10.085], [2.145, 7.383, 8.13], [10.11, 0.345, 8.823], [6.212, 5.25, 10.885], [10.429, 7.615, 12.095], [3.345, 3.494, 9.999], [0.971, 0.713, 8.06], [4.201, 2.12, 6.065], [4.209, 0.537, 5.702], [8.827, 8.846, 6.156], [6.498, 2.929, 14.422], [8.65, 10.454, 9.412], [0.707, 1.694, 6.777], [6.186, 9.282, 6.135], [2.077, 8.446, 6.898], [9.853, 7.606, 6.466], [4.667, 9.713, 6.523], [4.263, 1.917, 12.713], [4.61, 5.658, 11.116], [8.593, 2.848, 12.603], [6.635, 4.585, 9.454], [0.854, 7.152, 9.095], [9.529, 3.536, 11.408], [7.365, 2.613, 7.77], [6.678, 4.449, 12.187], [4.688, 10.034, 8.112], [4.484, 7.963, 9.9], [1.644, 5.486, 12.445], [0.912, 8.492, 9.971], [3.077, 10.045, 10.342], [10.065, 7.369, 8.092], [2.804, 2.816, 5.492], [7.881, 3.848, 8.687], [5.511, 1.905, 11.633], [6.55, 0.733, 11.227], [1.689, 9.894, 7.502], [1.978, 3.761, 7.768], [0.542, 2.994, 11.377], [4.849, 7.994, 12.648], [3.549, 8.567, 6.222], [7.71, 10.076, 8.159], [2.247, 10.431, 11.679], [0.341, 6.08, 11.697], [2.926, 2.761, 8.637], [8.186, 3.61, 5.473], [1.425, 3.113, 6.383], [5.701, 10.094, 10.497], [7.447, 9.883, 13.942], [9.552, 5.12, 11.869], [5.075, 7.258, 11.24], [7.141, 0.117, 12.592], [4.547, 0.857, 13.882], [10.406, 8.944, 11.13], [9.304, 6.249, 5.729], [7.235, 2.443, 6.147], [7.643, 9.903, 6.548], [7.726, 0.898, 5.857], [8.877, 3.43, 9.919], [3.79, 3.429, 13.009], [0.268, 4.088, 5.813], [0.856, 7.983, 5.914], [8.339, 4.76, 24.475], [9.473, 1.254, 20.852], [1.795, 3.007, 24.099], [0.18, 2.987, 14.565], [8.337, 1.26, 24.47], [0.324, 10.008, 22.713], [9.71, 8.257, 23.0], [4.198, 1.328, 20.873], [1.946, 10.04, 18.451], [0.322, 3.009, 22.711], [2.82, 6.468, 20.385], [1.705, 8.363, 20.517], [9.409, 4.754, 20.817], [3.047, 10.015, 22.515], [0.558, 8.336, 16.931], [1.796, 10.008, 24.101], [1.796, 6.506, 24.094], [7.047, 6.507, 24.102], [6.878, 4.706, 20.487], [2.842, 3.056, 20.389], [4.462, 8.26, 22.997], [0.296, 1.373, 19.124], [3.09, 8.26, 24.467], [8.25, 9.967, 20.382], [8.1, 6.478, 20.403], [9.46, 8.223, 20.845], [7.043, 3.007, 24.099], [8.027, 0.348, 15.144], [8.128, 2.979, 20.37], [6.734, 9.655, 16.756], [0.647, 1.259, 24.527], [8.611, 2.782, 16.31], [3.09, 4.757, 24.465], [9.71, 1.258, 22.999], [9.822, 1.472, 15.407], [5.899, 8.262, 24.527], [5.572, 3.007, 22.709], [8.167, 4.85, 14.41], [6.998, 1.152, 20.472], [0.128, 4.811, 17.076], [2.95, 10.026, 20.401], [3.048, 6.509, 22.511], [8.347, 8.37, 16.434], [5.574, 6.51, 22.712], [4.457, 1.257, 22.999], [0.649, 4.761, 24.524], [6.817, 2.995, 18.712], [8.298, 10.008, 22.516], [7.045, 10.008, 24.099], [9.708, 4.758, 23.0], [8.34, 8.258, 24.472], [6.643, 2.92, 16.43], [0.649, 8.255, 24.525], [0.278, 4.752, 19.041], [0.243, 8.11, 19.121], [5.733, 4.57, 17.151], [5.392, 8.378, 17.301], [1.496, 6.486, 18.854], [9.523, 2.958, 18.957], [8.296, 6.508, 22.517], [0.324, 6.507, 22.705], [5.898, 4.758, 24.524], [4.58, 10.033, 19.146], [1.519, 3.035, 18.848], [4.461, 4.758, 22.995], [5.896, 1.257, 24.525], [3.043, 3.004, 22.512], [3.089, 1.26, 24.475], [1.688, 4.764, 20.665], [8.294, 3.012, 22.515], [1.712, 1.168, 20.545], [5.576, 10.009, 22.706], [4.216, 8.21, 20.802], [0.555, 1.108, 16.948], [5.487, 1.367, 19.171], [3.126, 9.515, 15.676], [5.536, 4.8, 19.031], [4.212, 9.391, 13.922], [2.352, 3.78, 11.687], [6.703, 6.529, 18.877], [4.314, 6.466, 18.955], [9.875, 4.634, 15.347], [6.664, 6.835, 10.983], [5.959, 1.096, 17.089], [5.545, 8.143, 19.215], [6.9, 8.254, 20.666], [2.543, 9.45, 12.917], [9.697, 8.257, 15.216], [4.219, 4.758, 20.79], [9.464, 6.541, 18.939], [2.805, 1.44, 12.001], [8.557, 8.719, 13.743], [10.285, 6.579, 14.847], [7.109, 9.631, 18.695], [0.223, 9.995, 15.027], [1.573, 9.877, 16.608], [4.314, 3.056, 18.929], [9.784, 10.007, 18.977]]}, "structure_after_r2SCAN": {"cell_angstrom": [10.5, 10.5, 30.0], "elements": "O O O Si O O Si Si O O O O O O Si O O Si Si O O O Si O O Si Si Si Si O O O Si Si O O O O O O O O O Si O Si O O O O O O Si Si Si O Si O Si O Si O O Si O Si Si O O O O O O O Hf O O O Hf O O O Hf O O O O Hf Hf Hf O Hf Hf Hf O Hf Hf O Hf O Hf Hf O O O Hf Hf O O O O O Hf O O O Hf O O O Hf Hf O Hf O Hf Hf O O O O O O O O O Hf O O O O O O O O O Sn O Nb Sn Sn O O Sn O O Nb O O Nb O O O O O O O Nb O O", "tags": "00101011101100111000011000001111010101111000110011001100011111110000110021212221121112122211212111211121221221111212221222212111111222112222121211111111111111111111111111", "positions_angstrom": [[1.993, 1.491, 9.067], [4.124, 2.274, 7.67], [0.728, 10.254, 11.722], [9.264, 4.665, 6.146], [8.999, 9.289, 10.553], [5.684, 2.677, 5.639], [4.498, 9.538, 9.64], [7.696, 3.656, 13.403], [7.842, 1.07, 10.234], [8.797, 4.752, 7.701], [6.414, 9.24, 14.659], [0.811, 5.907, 10.077], [2.145, 7.383, 8.13], [10.11, 0.345, 8.823], [6.347, 5.197, 10.959], [10.582, 7.572, 12.112], [3.399, 3.49, 9.986], [0.971, 0.713, 8.06], [4.201, 2.12, 6.065], [4.209, 0.537, 5.702], [8.827, 8.846, 6.156], [6.786, 2.745, 14.392], [8.67, 10.431, 9.411], [0.707, 1.694, 6.777], [6.186, 9.282, 6.135], [2.077, 8.446, 6.898], [9.853, 7.606, 6.466], [4.667, 9.713, 6.523], [4.367, 1.882, 12.732], [4.764, 5.643, 11.181], [8.755, 2.763, 12.501], [6.656, 4.508, 9.517], [0.854, 7.152, 9.095], [9.648, 3.5, 11.321], [7.365, 2.613, 7.77], [6.851, 4.444, 12.278], [4.688, 10.034, 8.112], [4.638, 7.947, 9.88], [1.754, 5.42, 12.427], [0.906, 8.498, 9.953], [3.093, 9.97, 10.29], [10.065, 7.369, 8.092], [2.804, 2.816, 5.492], [7.881, 3.848, 8.687], [5.629, 1.931, 11.676], [6.624, 0.737, 11.233], [1.689, 9.894, 7.502], [1.978, 3.761, 7.768], [0.659, 2.954, 11.276], [5.138, 7.979, 12.597], [3.549, 8.567, 6.222], [7.71, 10.076, 8.159], [2.371, 10.353, 11.686], [0.455, 6.029, 11.689], [2.926, 2.761, 8.637], [8.186, 3.61, 5.473], [1.425, 3.113, 6.383], [5.703, 10.134, 10.533], [7.736, 9.829, 13.854], [9.665, 5.07, 11.838], [5.266, 7.231, 11.19], [7.275, 0.087, 12.558], [4.689, 0.819, 13.89], [10.461, 8.924, 11.163], [9.304, 6.249, 5.729], [7.235, 2.443, 6.147], [7.643, 9.903, 6.548], [7.726, 0.898, 5.857], [8.949, 3.422, 9.862], [3.858, 3.379, 13.042], [0.268, 4.088, 5.813], [0.856, 7.983, 5.914], [8.991, 4.37, 24.351], [10.1, 0.88, 20.732], [2.447, 2.617, 23.975], [0.554, 2.762, 14.386], [8.989, 0.87, 24.347], [0.976, 9.618, 22.59], [10.362, 7.867, 22.877], [4.828, 0.949, 20.763], [2.439, 9.674, 18.335], [0.974, 2.619, 22.588], [3.416, 6.102, 20.257], [2.328, 7.978, 20.378], [10.055, 4.373, 20.678], [3.698, 9.625, 22.392], [0.967, 8.008, 16.762], [2.448, 9.618, 23.978], [2.448, 6.116, 23.971], [7.698, 6.117, 23.979], [7.516, 4.34, 20.419], [3.437, 2.67, 20.269], [5.114, 7.87, 22.874], [0.888, 0.995, 19.019], [3.742, 7.87, 24.344], [8.85, 9.575, 20.253], [8.738, 6.102, 20.288], [10.098, 7.833, 20.712], [7.694, 2.617, 23.976], [8.432, 0.239, 15.028], [8.755, 2.604, 20.257], [7.15, 9.322, 16.671], [1.299, 0.869, 24.404], [9.086, 2.568, 16.215], [3.742, 4.367, 24.342], [10.362, 0.868, 22.876], [10.273, 1.245, 15.3], [6.551, 7.872, 24.404], [6.224, 2.617, 22.586], [8.487, 4.638, 14.446], [7.622, 0.764, 20.335], [0.683, 4.461, 16.912], [3.538, 9.642, 20.278], [3.7, 6.119, 22.388], [8.775, 8.146, 16.227], [6.226, 6.12, 22.589], [5.109, 0.867, 22.876], [1.301, 4.371, 24.401], [7.381, 2.652, 18.661], [8.95, 9.618, 22.393], [7.697, 9.618, 23.976], [10.36, 4.368, 22.876], [8.992, 7.868, 24.349], [7.112, 2.615, 16.354], [1.301, 7.865, 24.402], [0.887, 4.373, 18.878], [0.842, 7.731, 18.967], [6.281, 4.251, 17.098], [5.92, 7.959, 17.216], [2.099, 6.115, 18.708], [10.106, 2.573, 18.815], [8.948, 6.118, 22.393], [0.976, 6.117, 22.582], [6.55, 4.368, 24.401], [5.152, 9.662, 19.029], [2.109, 2.65, 18.725], [5.113, 4.368, 22.872], [6.548, 0.867, 24.402], [3.695, 2.614, 22.389], [3.74, 0.87, 24.352], [2.316, 4.392, 20.518], [8.946, 2.622, 22.392], [2.338, 0.792, 20.427], [6.228, 9.619, 22.583], [4.847, 7.829, 20.687], [1.008, 0.809, 16.84], [6.068, 1.002, 19.089], [3.521, 9.218, 15.592], [6.15, 4.425, 18.99], [4.5, 9.344, 13.844], [2.446, 3.71, 11.692], [7.311, 6.14, 18.787], [4.915, 6.087, 18.863], [10.261, 4.387, 15.251], [6.837, 6.772, 10.928], [6.461, 0.777, 17.043], [6.147, 7.746, 19.123], [7.529, 7.872, 20.562], [2.794, 9.368, 12.876], [10.054, 8.047, 14.952], [4.856, 4.366, 20.673], [10.058, 6.169, 18.79], [2.936, 1.368, 11.994], [8.819, 8.651, 13.585], [10.606, 6.33, 14.686], [7.679, 9.244, 18.575], [0.613, 9.743, 14.908], [1.959, 9.558, 16.503], [4.887, 2.674, 18.822], [10.354, 9.631, 18.856]]}, "run_times": ["melt and quench of 2 cells with the learned potential PET-MAD, 64 runs (170 atoms): 2,131 to 8,545 s each on 4 vCPUs (AMD EPYC, Intel Xeon).", "r²SCAN relaxation, 128 runs (170 atoms): 104 to 881 s each on 16 vCPUs (AMD EPYC, Intel Xeon).", "HSE06 single point, 3 runs (170 atoms): 659 to 1,040 s each on 16 vCPUs (AMD EPYC, Intel Xeon)."]}